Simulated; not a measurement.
{"formula": "Nb12WO33", "space_group": "C2", "property": "surface energy and band edges", "of": {"face": "(0 0 1)", "terminations": ["half a plane of O, with half a plane of O at 1.26 Å and W at 1.47 Å beneath it as cut", "half a plane of O, with Nb at 0.54 Å, O at 1.07 Å, half a plane of O at 1.40 Å and Nb at 1.91 Å beneath it as cut"]}, "method": {"name": "r²SCAN on a slab", "program": "dft"}, "notes": ["The cut isn't flat, but goes round some atoms.", "The cut breaks 14.0 Nb–O (2.15 to 2.32 Å) bonds per nm², for the two new faces together.", "The slab's two sides differ, so its energy and stress are their means, and any pair of numbers is in the order of the terminations.", "The slab is bare and stoichiometric. A learned potential (PET-OMat) chose its cut.", "The values leave out spin–orbit coupling.", "The remaining notes are on the crystal's structure and ground state.", "The gap in r²SCAN is typically 20 to 30% too narrow, by our tests."], "caution": "Some of these results are doubtful; see the notes after them.", "structure": {"cell": {"a": 22.432, "b": 3.822, "c": 17.837, "beta": 123.4}, "sites": [["Nb", "4c", 0.035, 0.0085, 0.2867], ["Nb", "4c", 0.0828, -0.0323, 0.619], ["Nb", "4c", 0.1311, 0.5122, 0.2324], ["Nb", "4c", 0.1333, 0.9962, 0.9543], ["Nb", "4c", 0.2011, 0.0061, 0.5262], ["Nb", "4c", 0.248, 0.5003, 0.1375], ["W", "2a", 0, 0.2537, 0], ["O", "2b", 0, -0.0071, 0.5], ["O", "4c", 0.0241, 0.0035, 0.6735], ["O", "4c", 0.0338, 0.5079, 0.0986], ["O", "4c", 0.0496, 0.0037, 0.8442], ["O", "4c", 0.0496, 0.5077, 0.2708], ["O", "4c", 0.072, 1.0018, 0.0137], ["O", "4c", 0.0903, 0.494, 0.6313], ["O", "4c", 0.1055, 0.0087, 0.2316], ["O", "4c", 0.1223, 0.007, 0.4038], ["O", "4c", 0.1479, 0.0019, 0.5749], ["O", "4c", 0.1494, 0.5006, 0.9908], ["O", "4c", 0.1748, -0.0022, 0.7504], ["O", "4c", 0.1793, 0.5054, 0.1763], ["O", "4c", 0.1969, 0.0029, 0.9189], ["O", "4c", 0.2067, 0.5074, 0.349], ["O", "4c", 0.2218, 0.5063, 0.5195], ["O", "4c", 0.2243, 1.0013, 0.1029]], "relaxed_in": "r²SCAN", "starting_structure": "a calculated one from the Materials Project", "slab": {"atoms": 184, "thickness_A": 29.8, "surface_cell": {"a": 7.64, "b": 11.38, "gamma": 99.7}}}, "values": {"mean_surface_energy_J_per_m2": null, "ionisation_energy_eV": null, "electron_affinity_eV": null}, "ground_state": {"method": "r²SCAN", "program": "dft", "energy_above_hull_meV_per_atom": 0, "magnetic_order": "none"}, "notes_on_the_results": {"notes": ["As cut, the slab has an electric field inside, from a polar cut or from charge that passes between its sides, and it wasn't relaxed. Another termination of this face needn't have one. Such a field tilts a slab's levels, and makes its energy depend on its thickness. So its figures are unreliable, and none is given as a value."], "on_the_method": {"known_error": "None applies, since it gives no value."}}, "run_times": {"this_property": ["The learned potential PET-OMat, first guess at the structure, which DFT may not use (46 atoms): 10 s on 4 vCPUs (Intel Xeon).", "The learned potential PET-OMat, screening and relaxations of candidate slabs, 6 runs: from 20 s (at most 128 atoms) to 13 min (at most 200 atoms, 7 faces) on 16 vCPUs, summing to 48 min.", "r²SCAN relaxation in a fixed cell, 4 runs (cell with vacuum): from 99 s (92 atoms, 5 k-points, 11 steps) to 13 min (184 atoms, 6 k-points, 21 steps) on 16 vCPUs (AMD EPYC), summing to 19 min.", "r²SCAN single point, 23 runs: from 24 s (46 atoms, 28 k-points) to 7.9 min (92 atoms, 200 k-points) on 16 vCPUs (AMD EPYC), summing to 68 min.", "r²SCAN single point, 3 runs (cell with vacuum): from 7.5 min (184 atoms, 40 k-points) to 10 min (230 atoms, 20 k-points) on 32 vCPUs (AMD EPYC), summing to 27 min.", "r²SCAN single point with band energies, 4 runs: from 19 s (46 atoms, 24 k-points, bands at 1 k-point) to 10 min (184 atoms, 16 k-points, bands at 15 k-points, cell with vacuum) on 16 vCPUs (AMD EPYC), summing to 16 min.", "HSE06 single point with band energies (46 atoms, 24 k-points, bands at 2 k-points): 92 s on 32 vCPUs (AMD EPYC).", "HSE06 single point (92 atoms, 4 k-points, cell with vacuum): 96 min on 32 vCPUs (AMD EPYC).", "HSE06 single point (92 atoms, 5 k-points, cell with vacuum): 2.9 h on 16 vCPUs (AMD EPYC).", "Together these used 154 vCPU-hours.", "These runs were for 7 cuts of its faces together."]}}